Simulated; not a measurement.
{"formula": "NbIrGe", "space_group": "Pnma", "property": "Mössbauer parameters", "of": {"nucleus": "193Ir"}, "method": {"name": "r²SCAN", "program": "dft", "known_error": "These runs use's own PAW data, which differ from the ground state's."}, "notes": ["Spin–orbit coupling is left out, which can move the gradients at and beside Ir. In our tests it moved some heavy elements' by next to nothing, and Bi's in Bi₂Se₃ by over half.", "The remaining notes are on the crystal's structure and ground state.", "A real form can lie above another if it is made at high pressure or temperature. DFT can also misrank two forms, as r²SCAN puts rutile above anatase, and hcp Co above bcc."], "values": {"sites": {"Ir": {"isomer_shift_mm_per_s": -0.41, "quadrupole_splitting_mm_per_s": 0.42, "Vzz_1e21_V_per_m2": 2.57, "asymmetry": 0.66, "Vzz_axis": "at 47° to its shortest bond (to Ge)"}}}, "structure": {"cell": {"a": 6.491, "b": 3.887, "c": 7.41}, "sites": [["Nb", "4c", 0.0255, 0.25, 0.1776], ["Ir", "4c", 0.1434, 0.25, 0.5623], ["Ge", "4c", 0.2608, 0.25, 0.8767]], "relaxed_in": "r²SCAN", "starting_structure": "a measured one from the Crystallography Open Database"}, "ground_state": {"method": "r²SCAN", "program": "dft", "energy_above_hull_meV_per_atom": 138, "magnetic_order": "none"}, "notes_on_the_results": {"notes": ["The parameters are for atoms at rest. Velocities are for the γ ray of 73 keV. The splitting has the sign of eQVzz, for the ground level's tabulated quadrupole moment Q of +751 mb (Stone, IAEA, INDC(NDS)-0833, 2021).", "By Löwdin's projections in the DFT code, Ir's d orbitals hold 8.04 electrons, and dxy + dx²−y² − (dxz + dyz)/2 − dz² is 0.00, with z along the axis of Vzz. These counts move charge from anions to cations, so they compare only between sites with like neighbours, and to about 0.03 electron. A positive imbalance makes Vzz more positive, but uneven p orbitals, which aren't counted, often outweigh it.", "The isomer shift is against Ir metal, from the density at the nucleus by a straight line that is fitted to the measured shifts of 7 sites. So few sites make the known error itself unsure, and five of them are complex ions, which we calculated in salts of our own choice.", "The remaining notes are on the crystal's structure and ground state.", "The crystal lies 138 meV per atom above another structure of this formula, one from Alexandria in space group F-43m."]}, "run_times": {"this_property": ["r²SCAN single point with electric field gradients (12 atoms, 1,008 k-points): 83 s on 4 vCPUs (Intel Xeon).", "r²SCAN single point with electric field gradients on a coarser k-mesh as a check (12 atoms, 480 k-points): 55 s on 4 vCPUs (Intel Xeon).", "r²SCAN single point (12 atoms, 480 k-points): 42 s on 4 vCPUs (AMD EPYC).", "Together these used 12 vCPU-minutes."]}}